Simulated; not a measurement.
{"formula": "NaLiYb2F8", "space_group": "Cmcm", "property": "dielectric response", "method": {"name": "r²SCAN finite displacements for the vibrations and the Born charges, by forces and Berry phases, and HSE06 perturbation theory for the electronic permittivity, at 0 K, in its magnetic order", "program": "dft", "known_error": "In our tests of this method on magnetic insulators in which HSE06 gave a value, most of them with a U, the electronic permittivity was typically 5% from the measured one (12 crystals, whose mean errors reached 10%), and the static one typically 7% (15, many measured at room temperature, whose mean errors reached 21%)."}, "notes": ["Perturbation theory here doesn't take r²SCAN with spin, so the electronic permittivity is HSE06's, on the same structure.", "The indices and the reflectance, at normal incidence, hold well below the gap and above the vibrations, and the polarisability is by Clausius and Mossotti's relation. A single permittivity is a mean over directions, and the single index and the reflectance follow from the mean electronic permittivity. The principal indices are listed lowest first, and the birefringence is their spread.", "Tensors have x along a and y in the plane of a and b, and a Born tensor is that of the atom at its site's listed position, with a row for each direction of the field. An element's sites are numbered in the structure's order.", "The listed frequencies are harmonic, at Γ and transverse, with each degenerate set given once. Stability away from Γ wasn't calculated.", "The values leave out spin–orbit coupling.", "The remaining notes are on the crystal's structure and ground state.", "r²SCAN binds trivalent Yb too weakly, by about 0.6 eV for each Yb atom beyond its usual error, and divalent YbCl₂ by 0.4, in our tests against measurement. It also puts Yb's filled 4f levels too high, which narrows the gap of a compound of divalent Yb or closes it.", "Beside the open 4f shell of trivalent Ce, Eu or Yb, the gap in r²SCAN usually opens at the 4f levels, and was 4 to 8 times too narrow in our tests on five oxides.", "With spin–orbit coupling a gap in r²SCAN is usually too narrow, so it needn't be nearer the real one than the gap without.", "r²SCAN can choose the wrong magnetic order, or give one to a crystal that really has none."], "caution": "Some of these results are doubtful; see the notes after them.", "structure": {"cell": {"a": 10.312, "b": 8.193, "c": 6.941}, "sites": [["Na", "4c", 0, 0.3412, 0.25], ["Li", "4a", 0, 0, 0], ["Yb", "8g", 0.1873, 0.7368, 0.25], ["F", "4c", 0, 0.6099, 0.25], ["F", "4c", 0, 0.9141, 0.25], ["F", "8g", 0.2185, 0.4733, 0.25], ["F", "16h", 0.1375, 0.2004, 0.0507]], "relaxed_in": "r²SCAN", "starting_structure": "a measured one from the Crystallography Open Database"}, "values": {"static_permittivity": 11.9, "electronic_permittivity": 2.18, "ionic_permittivity": 9.73, "refractive_index": 1.48, "principal_refractive_indices": [1.475, 1.477, 1.48], "birefringence": 0.005, "reflectance_below_the_gap": 0.037, "electronic_polarisability_Å3_per_formula_unit": 9.9, "static_permittivity_tensor": [[14.8, 0, 0], [0, 10.6, 0], [0, 0, 10.4]], "electronic_permittivity_tensor": [[2.19, 0, 0], [0, 2.18, 0], [0, 0, 2.18]], "born_charges_e": [{"site": "Na", "mean": 1.09, "tensor": [[1.19, 0, 0], [0, 1.05, 0], [0, 0, 1.03]]}, {"site": "Li", "mean": 1.11, "tensor": [[1.13, 0, 0], [0, 1.17, -0.12], [0, -0.08, 1.03]]}, {"site": "Yb", "mean": 3.63, "tensor": [[3.59, 0.02, 0], [0.08, 3.61, 0], [0, 0, 3.69]]}, {"site": "F1", "mean": -1.16, "tensor": [[-1.86, 0, 0], [0, -1.0, 0], [0, 0, -0.63]]}, {"site": "F2", "mean": -1.14, "tensor": [[-1.41, 0, 0], [0, -1.06, 0], [0, 0, -0.95]]}, {"site": "F3", "mean": -1.24, "tensor": [[-0.9, 0.38, 0], [0.44, -2.09, 0], [0, 0, -0.74]]}, {"site": "F4", "mean": -1.17, "tensor": [[-1.11, -0.11, -0.16], [-0.1, -0.8, 0.03], [-0.18, 0.08, -1.6]]}], "infrared_active_frequencies_cm-1": [26, 87, 106, 118, 138, 140, 148, 168, 183, 185, 209, 214, 214, 236, 254, 255, 262, 288, 322, 341, 350, 357, 375, 399, 413, 425, 443, 536, 541, 580], "permittivity_that_each_adds": [0.29, 0.65, 0.78, 2.32, 0.98, 0.7, 0.89, 0.6, 0.07, 0.06, 0.19, 0.32, 0.0, 0.07, 0.15, 0.27, 0.22, 0.02, 0.34, 0.06, 0.18, 0.08, 0.1, 0.05, 0.12, 0.1, 0.05, 0.0, 0.07, 0.01], "other_optical_frequencies_cm-1": [44, 63, 73, 82, 87, 120, 129, 140, 143, 145, 150, 154, 171, 175, 202, 212, 213, 218, 219, 240, 247, 247, 256, 291, 297, 312, 314, 316, 325, 344, 347, 357, 387, 403, 404, 414, 418, 440, 539], "highest_polar_longitudinal_frequency_cm-1": 598}, "ground_state": {"method": "r²SCAN", "program": "dft", "energy_above_hull_meV_per_atom": 15, "magnetic_order": "ferromagnetic", "kind_of_order_is_decided_in_this_method": false}, "notes_on_the_results": {"notes": ["Of the 9.73 that the ions add to the mean permittivity, 2.32 comes from the vibration at 118 cm⁻¹ (kinetic energy 43% Yb, 35% Li and 21% F), 0.98 from that at 138 cm⁻¹ (56% Yb and 36% Li) and 0.89 from that at 148 cm⁻¹ (80% F and 17% Yb). The lowest vibration that adds 0.1 or more is at 26 cm⁻¹ (91% F), and adds 0.29. The polar vibrations' mean frequency, weighted by what each adds and taken over inverse squares, is 102 cm⁻¹.", "The lowest optical vibration's kinetic energy is 91% F, and the highest one's 86% Li and 14% F.", "The lowest vibration at Γ, at 26 cm⁻¹, is too near zero to tell whether the crystal would distort.", "Where the gap without exact exchange is narrow or closed, as it is here, HSE06's electronic permittivity can be far off.", "The structure's symmetry forbids piezoelectricity.", "A comparison in PBEsol, with a U of 5.4 eV on Yb, on the crystal relaxed again, gave no result. The electrons, or their response, did not reach self-consistency. That relaxation, and any run in PBEsol with phonons or Berry phases, count in this record's times, but not in its values.", "The remaining notes are on the crystal's structure and ground state.", "The magnetic order is undecided, since the lowest states are too close to rank with confidence."]}, "run_times": {"this_property": ["r²SCAN finite-difference Γ-point phonons with their ground state, 2 runs (24 atoms, spin-polarised): 50 min (105 k-points) and 98 min (288 k-points) on 16 vCPUs (AMD EPYC).", "r²SCAN single point with Berry-phase polarisation, 26 runs (24 atoms, 6×6×6 k-mesh, spin-polarised): 4.1 to 13 min each on 16 vCPUs (AMD EPYC), summing to 4.0 h.", "r²SCAN single point with Berry-phase polarisation, with its SCF unconverged, 6 runs (24 atoms, 6×6×6 k-mesh, spin-polarised): 5.9 to 13 min each on 16 vCPUs (AMD EPYC), summing to 63 min.", "HSE06 single point (24 atoms, 32 k-points, spin-polarised): 11 min on 16 vCPUs (AMD EPYC).", "HSE06 DFPT permittivity and Born charges with their ground state (24 atoms, 32 k-points, spin-polarised): 43 min on 32 vCPUs (AMD EPYC).", "PBEsol+U single point, 4 runs (24 atoms, spin-polarised): from 15 s (3×3×3 k-mesh, light settings) to 82 s (36 k-points) on 4 vCPUs (AMD EPYC), summing to 2.5 min.", "PBEsol+U single point (24 atoms, 144 k-points, spin-polarised): 22 s on 16 vCPUs (AMD EPYC).", "PBEsol+U search for the lowest filling of the orbitals, 2 runs (24 atoms, 3×3×3 k-mesh, spin-polarised, light settings): 15 s to 11 min each on 4 vCPUs.", "PBEsol+U relaxation (24 atoms, 36 k-points, spin-polarised, 5 steps): 40 s on 16 vCPUs (AMD EPYC).", "PBEsol+U single point with band energies, 3 runs (24 atoms, 144 k-points, spin-polarised): from 29 s (bands at 15 k-points) to 34 s (bands at 19 k-points) on 16 vCPUs (AMD EPYC), summing to 97 s.", "PBEsol+U DFPT Γ-point phonons, permittivity and Born charges with their ground state, with its SCF unconverged, 2 runs (24 atoms, 36 k-points, spin-polarised): 39 to 76 min each on 16 vCPUs (AMD EPYC).", "Together these used 178 vCPU-hours."]}}